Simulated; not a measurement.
{"formula": "Al8SbAs7", "space_group": "F-43m", "property": "a dopant's or impurity's charge states, levels and formation energy", "of": {"defect": "Se on Sb's site"}, "series": ["Guests on Sb's site in Al8SbAs7 (F-43m)", "Se on Sb's site in different crystals"], "results": {"r²SCAN": {"method": {"name": "r²SCAN supercell at one k-point, searched from several starting structures in PBEsol, corrected for its size, and set against HSE06's band edges, with the energies of the states that are stable or nearly so from a larger supercell of 128 atoms at four k-points", "program": "VASP 6.6.1 for the supercells and the alignment of the band edges, and our DFT code for the host's permittivities, gap in HSE06 and competing phases, with our own scripts for the search, the relaxations and the size correction", "known_error": "As it's run here, 16 levels of single donors were 0.12 eV from measured ones on average, or 39% of their mean depth. It gave no value for 4 more, which may be the harder ones. The tests of the method as it's run here weren't blind: the calculation, and our rules for which values count, were refined after results on those cases had been seen, though nothing was fitted to them. With earlier builds and no larger supercell, a blind test missed our pass mark on 20 donors, whose depths were 0.15 eV from measured ones on average (75% of the mean depth). Formation energies were checked only for 8 interstitial 3d metals in Si, and were 0.43 eV (16%) from measured ones on average, and mostly too low.", "formation_energies": "They are VASP's, all raised by 0.03 eV, which is our DFT code's difference from it on single points at a charge of +1, each with its own elements. That is because VASP's PAW files here are lighter."}, "values": {"host_band_gap_in_HSE06_eV": 1.65, "stable_charges": [1, 0], "transition_levels": [{"charges": "+1/0", "rests_on": "a hydrogen-like model with r²SCAN's band mass", "above_valence_band_eV": 1.62, "below_conduction_band_eV": 0.03, "kind": "shallow donor"}], "formation_energy_with_fermi_level_at_valence_band_top_eV": {"+1": -1.18, "0": 0.44, "-1": 2.64}, "formation_energy_with_fermi_level_in_mid_gap_eV": -0.35, "growth_for_these_energies": {"favours_the_defect": "most", "chemical_potentials_from_elements_at_0_K_eV": {"Se": -1.68, "Sb": -0.54}, "in_equilibrium_with": ["the phases into which the crystal would decompose, in its place", "elemental Al", "solid AlSb from the Materials Project", "solid Al₇Se₁₀ (structure by analogy)"]}}, "bader_charges": {"method": "Bader's partition of r²SCAN's density in our DFT code, on VASP's structures and spins, in units of e. They are usually much smaller than formal charges.", "by_the_cell's_charge": {"+1": {"guest": -1.61, "atom_that_it_replaces": -1.97, "nearest_neighbours": [{"element": "Al", "count": 4, "mean_charge": 2.11, "in_the_perfect_crystal": 2.07}]}}}, "second_code": {"method": "Our DFT code repeated the stable states in r²SCAN as single points on VASP's structures and spins, with its own PAW files and its own energies of the elements. It then searched each for a lower electronic state, with the spin free and the atoms held. The structures, the band edges, any change in a larger supercell and any hydrogen-like estimate are taken from the first calculation, so those aren't checked.", "formation_energy_from_the_elements_in_mid_gap": {"VASP_eV": -1.51, "dft_eV": -1.49, "difference_as_percent": 1.7}, "search_by_charge": {"+1": "It found no state more than 0.05 eV lower."}}}, "HSE06": {"method": {"name": "HSE06 supercell at one k-point, with the atoms relaxed from where r²SCAN left them after a search in PBEsol, and corrected for its size, with r²SCAN's changes of energy in a larger supercell of 128 atoms at four k-points", "program": "Our DFT code, after the semilocal runs in VASP 6.6.1, with our own scripts for the search, the relaxations and the size correction", "known_error": "As it's run here, 19 levels of single donors were 0.10 eV from measured ones on average, or 32% of their mean depth. It gave no value for 1 more, which may be the harder ones. The tests of the method as it's run here weren't blind: the calculation, and our rules for which values count, were refined after results on those cases had been seen, though nothing was fitted to them. With an earlier build of VASP, no larger supercell and the atoms held, a blind test missed our pass mark on 20 donors, whose depths were 0.13 eV from measured ones on average (59% of the mean depth)."}, "values": {"host_band_gap_eV": 1.66, "stable_charges": [1, 0], "transition_levels": [{"charges": "+1/0", "rests_on": "a hydrogen-like model with r²SCAN's band mass", "above_valence_band_eV": 1.63, "below_conduction_band_eV": 0.03, "kind": "shallow donor"}]}}, "DD-RSH-CAM": {"method": {"name": "DD-RSH-CAM supercell at one k-point, with the atoms relaxed from where r²SCAN left them after a search in PBEsol, and corrected for its size, with r²SCAN's changes of energy in a larger supercell of 128 atoms at four k-points", "program": "Our DFT code, after the semilocal runs in VASP 6.6.1, with our own scripts for the search, the relaxations and the size correction", "known_error": "As it's run here, 20 levels of single donors were 0.15 eV from measured ones on average, or 50% of their mean depth, and mostly too deep. The tests of the method as it's run here weren't blind: the calculation, and our rules for which values count, were refined after results on those cases had been seen, though nothing was fitted to them. With an earlier build of VASP, no larger supercell and the atoms held, a blind test missed our pass mark on 17 donors, whose depths were 0.19 eV from measured ones on average (79% of the mean depth)."}, "values": {"host_band_gap_eV": 1.78, "stable_charges": [1, 0], "transition_levels": [{"charges": "+1/0", "rests_on": "a hydrogen-like model with r²SCAN's band mass", "above_valence_band_eV": 1.75, "below_conduction_band_eV": 0.03, "kind": "shallow donor"}]}}}, "agreement": "The functionals r²SCAN, HSE06 and DD-RSH-CAM agree that this defect can turn positive (a donor level), and that it is stable at a charge of +1 and 0. A level counts here however deep it is, and needn't dope the crystal. The one level that can be compared is (+1/0): r²SCAN, HSE06 and DD-RSH-CAM make it shallow by the same hydrogen-like model, and differ by under 1% of the gap. These results aren't independent: the hybrids start from r²SCAN's structures and spins, or from each other's, and try no other charge, and r²SCAN takes HSE06's band edges.", "formation_energy_from_the_elements_in_mid_gap": {"about": "The guest comes from its element at 0 K, and any atom that it replaces returns to its own, so no compound limits their chemical potentials. The Fermi level is in the middle of HSE06's gap, and each method has its own lowest charge there. The elements have r²SCAN's structures and magnetic orders in each method, but for weak moments and moves worth under 0.05 eV, and any change that r²SCAN found in a larger supercell is added in each. Unless it's noted otherwise, the r²SCAN and rev-vdW-DF2 values are VASP's, shifted by our DFT code's difference from it on single points in r²SCAN. The HSE06 value comes from the same code and supercells as its levels, with no dispersion forces. The rev-vdW-DF2 value comes from single points in VASP on r²SCAN's structures and spins, at each charge within 0.5 eV of the lowest in r²SCAN. HSE06's and rev-vdW-DF2's formation energies haven't been checked against measurements.", "r²SCAN": {"program": "VASP, shifted towards our DFT code", "charge": 1, "energy_eV": -1.49}, "HSE06": {"program": "our DFT code", "charge": 1, "energy_eV": -1.41, "by_charge_with_fermi_level_at_valence_band_top_eV": {"+1": -2.24}}, "rev-vdW-DF2": {"program": "VASP, shifted towards our DFT code", "charge": 1, "energy_eV": -1.51}, "agreement": {"on_the_sign": "they agree", "spread_eV": 0.1, "spread_as_percent_of_the_mean_size": 7}}, "explaining_quantities": {"about": "These are for the first supercell, and the charges that came out stable, except those whose energy is only an estimate. Each functional relaxes from the last one's structure, and stops once it's predicted to gain under 8 meV more (16 in r²SCAN, after its first step), so distances may be a few hundredths of an Å off its own minimum, or still the last one's. One k-point can split bonds that should be equal, by as much as 6% for a soft centre in a narrow gap, and so a splitting of that size doesn't show a real distortion. A guest's move off its site may be false too. Orbitals are Kohn–Sham ones at the supercell's one k-point, which misses the band edges, and count from that functional's own valence-band top with no correction for the cell's charge, so they aren't transition levels. The nearest atoms needn't all be bonded.", "host_band_edges_on_r²SCAN's_structure_with_the_mean_potentials_aligned": {"r²SCAN": {"valence_band_top_eV": 0.0, "conduction_band_bottom_eV": 1.37}, "HSE06": {"valence_band_top_eV": -0.25, "conduction_band_bottom_eV": 1.4}}, "host_static_permittivity_in_r²SCAN_principal_values": [10.5, 10.5, 10.5], "r²SCAN": {"moments_and_shares": "within VASP's atomic spheres", "nearest_atoms_of_the_replaced_atom_Å": {"Al": [2.59, 2.59, 2.59, 2.59]}, "by_charge": {"+1": {"no_atom_moved_in_this_functional": true, "nearest_atoms_Å": {"Al": [2.53, 2.54, 2.54, 2.54]}, "guest_off_its_site_Å": 0.01, "largest_move_of_a_host_atom_Å": 0.06, "the_cell's_moment_μB": 0, "highest_filled_orbital": {"eV": -0.23, "percent_on_the_guest": 1}, "lowest_empty_orbital": {"eV": 1.8, "percent_on_the_guest": 2}}}}, "HSE06": {"moments_and_shares": "Hirshfeld's and Voronoi's, in our DFT code", "nearest_atoms_of_the_replaced_atom_Å": {"Al": [2.58, 2.58, 2.58, 2.58]}, "by_charge": {"+1": {"nearest_atoms_Å": {"Al": [2.54, 2.54, 2.54, 2.54]}, "guest_off_its_site_Å": 0.01, "largest_move_of_a_host_atom_Å": 0.04, "the_cell's_moment_μB": 0, "highest_filled_orbital": {"eV": -0.25, "percent_on_the_guest": 0}, "lowest_empty_orbital": {"eV": 2.1, "percent_on_the_guest": 1}}}}, "DD-RSH-CAM": {"moments_and_shares": "Hirshfeld's and Voronoi's, in our DFT code", "nearest_atoms_of_the_replaced_atom_Å": {"Al": [2.58, 2.58, 2.58, 2.58]}, "by_charge": {"+1": {"nearest_atoms_Å": {"Al": [2.53, 2.53, 2.53, 2.53]}, "guest_off_its_site_Å": 0.01, "largest_move_of_a_host_atom_Å": 0.05, "the_cell's_moment_μB": 0, "highest_filled_orbital": {"eV": -0.26, "percent_on_the_guest": 0}, "lowest_empty_orbital": {"eV": 2.22, "percent_on_the_guest": 1}}}}}, "structure": {"host": {"relaxed_in": "r²SCAN", "relaxed_by": "our DFT code", "cell": {"a": 11.485}, "sites": [["Al", "16e", 0.13, 0.13, 0.13], ["Al", "16e", 0.6246, 0.6246, 0.6246], ["Sb", "4a", 0, 0, 0], ["As", "4b", 0.5, 0.5, 0.5], ["As", "24g", 0.5005, 0.25, 0.25]], "starting_structure": "an ordered model of a disordered alloy, made by putting other elements into a structure from the Materials Project or the Crystallography Open Database and relaxing it with the learned potential PET-OMat"}, "defect_in_r²SCAN": {"supercell_vectors_Å": [[0.0, 11.485, 0.0], [-11.485, 0.0, 0.0], [0.0, 0.0, 11.485]], "the_16_nearest_atoms_from_the_guest_by_charge_Å": {"+1": [["Al", -1.46, -1.46, 1.46], ["Al", -1.45, 1.47, -1.47], ["Al", 1.47, -1.45, -1.47], ["Al", 1.47, 1.47, 1.45], ["As", -2.84, 0.02, 2.84], ["As", 0.02, -2.84, 2.84], ["As", 2.85, -0.01, 2.83], ["As", -0.01, 2.85, 2.84], ["As", -2.84, -2.84, -0.02], ["As", -2.84, 2.85, 0.01], ["As", 2.85, -2.84, 0.01], ["As", -2.84, -0.01, -2.85], ["As", -0.01, -2.84, -2.85], ["As", 0.03, 2.85, -2.85], ["As", 2.85, 0.03, -2.85], ["As", 2.85, 2.85, -0.03]]}}}, "notes": {"on all the methods": ["Charges from +1 to −1 were calculated, in a supercell of 64 atoms whose images lie 11.5 Å apart. There, at one mean-value k-point, away from Γ, VASP relaxed 16 defect structures with PBEsol, and then, with r²SCAN, the best at each charge that the defect held. A relaxation stops, often at its first step in the second functional, once it is predicted to gain under 4 meV more in the first or 8 meV in the second (16 after its first step), and that gain is counted. One that runs out of steps may have up to 50 meV left. The size correction (after Kumagai and Oba) uses a static permittivity of 10.5. Of the structures in PBEsol, 4 began from random distortions, at a charge of +1. Where PBEsol left other forms near the best there, the lowest few were relaxed in r²SCAN too. Last, one in PBEsol began from the best structure of a nearby charge. That stage found no clearly lower state that is counted.", "Only the nearest neighbours are listed, so longer bonds may be left out.", "Every value leaves out spin–orbit coupling, which in r²SCAN narrows the host's gap by 0.13 eV (9%).", "The host was relaxed with its symmetry kept. On a coarser k-mesh that both codes took, VASP's gap with the supercell's PAW files differs from our DFT code's in HSE06 by +0.020 eV (+1.2%), and in DD-RSH-CAM by +0.085 eV (+4.8%). The conduction-band bottom is set by our DFT code's gap, so depths below it from VASP's cells would change by as much against VASP's own.", "DD-RSH-CAM's share of exact exchange comes from the electronic permittivity in r²SCAN, and wasn't made self-consistent. Fitted to the screening in the random-phase approximation on r²SCAN's bands, its inverse range is 1.18 Å⁻¹.", "The search can still miss a lower structure. In 91 settled defects of a random sample, twelve further random starting structures at each charge that they held lowered the least energy at some Fermi level by over 0.1 eV in 11, in r²SCAN's first supercell. The median of those falls was 0.4 eV (17% of the gap), and the largest 1.9 eV. Counting unstable charges too, 27 of 424 states fell by over 0.1 eV. This record's values include no such further random structures.", "To scale any error here, 0.1 eV is 6% of this crystal's gap in HSE06. The tests and other runs of ours that the methods' notes cite mostly used earlier builds of the programs."], "on r²SCAN": ["Aligned by the mean electrostatic potential, HSE06's valence-band top lies 0.25 eV below r²SCAN's, and its conduction-band bottom 0.03 eV above r²SCAN's, whose gap is 1.37 eV with the supercell's settings. Unless it is said below, a deep level stays put while those edges move, so its depth changes by that edge's shift.", "With r²SCAN, VASP also relaxed the states that are stable or nearly so in a larger supercell, of 128 atoms whose images lie 16.2 Å apart, and corrected them likewise. That changed their energies by +0.04 eV at +1. In that cell they and the perfect crystal were last relaxed with four k-points in place of one, which by itself changed their energies by up to 0.01 eV. The results include those changes, while the structures are the first cell's. Any other charge takes the change of the nearest one that was repeated. Counting from the valence-band top, the first cell alone gave (+1/0) shallow, about 0.034 eV from the conduction-band bottom by a hydrogen-like model.", "The level (+1/0) is shallow: no deeper state of its electron was found by a search that began in PBEsol, and a hydrogen-like model with a calculated band mass of 0.28 free-electron masses binds it by roughly 0.034 eV. No negative state was found to be stable in the gap (though the crossing (+1/−1) lies only 0.26 eV inside the conduction band).", "At a charge of +1, it has 4 Al at 2.54 Å, where Sb had 4 Al at 2.59 Å.", "At a charge of −1 it or the atoms near it can rearrange, but the best such structure that was found misses being stable by 0.55 eV where it comes nearest: it has 3 Al at 2.47 Å, where Sb had 4 Al at 2.59 Å (of which 1 Al is now 3.61 Å away), and one Al atom has moved 1.0 Å away from the defect's site.", "These energies put the crystal 20 meV per atom above its competing phases of other formulas, which is within the functional's error, so it is taken as level with them, which narrows the chemical potentials' range or fixes them.", "With the Fermi level less than 1.18 eV above the valence-band top its energy is below zero, so it would form until it had pushed the Fermi level back.", "The chemical potentials rest on energies at 0 K in r²SCAN, by our DFT code, of the elements, the host and any competing phases, each relaxed within its symmetry and searched for lower magnetic states in small cells. Those phases were picked from lists of known and predicted crystals by earlier calculations and learned potentials' estimates, so one may have been missed. Unmeasured cells that seem to be only the host with a little of the guest weren't counted.", "The potentials depend on a compound of which our lists have no measured structure. If it isn't really so stable, the defect would usually cost less."], "on HSE06": ["Our DFT code then relaxed the perfect cell and three of the defect's structures in HSE06, on the same lattice. The perfect cell's atoms moved by up to 0.01 Å, which gained 0.00 eV, and the defect's structures were given the same moves beforehand. The valence-band top and the gap of 1.66 eV are HSE06's by our DFT code for the crystal's own cell, whose atoms were relaxed likewise, but on a k-mesh and with its symmetry kept. That widened the gap by 0.01 eV.", "At each structure's end our DFT code searched for a lower electronic state, with the net spin free. The atoms were held in that search, so it can miss a state that is lower only once they have moved. For the states that count it found none more than 0.03 eV lower.", "With r²SCAN, VASP also relaxed the states that are stable or nearly so in a larger supercell, of 128 atoms whose images lie 16.2 Å apart, and corrected them likewise. That changed their energies by +0.04 eV at +1. In that cell they and the perfect crystal were last relaxed with four k-points in place of one, which by itself changed their energies by up to 0.01 eV. HSE06 wasn't run in that cell, and its energies at those charges are given the same changes. Any other charge takes the change of the nearest one that was repeated.", "As the Fermi level rises through the gap, the defect's charge goes from +1 to 0. (+1/0) is shallow: no deeper state of its electron was found, and a hydrogen-like model with a calculated band mass of 0.28 free-electron masses binds it by roughly 0.034 eV. No negative state was found to be stable in the gap (though the crossing (+1/−1) lies only 0.24 eV inside the conduction band).", "Counting from the valence-band top, the study from r²SCAN's energies, in HSE06's gap of 1.65 eV on r²SCAN's structure, has (+1/0) shallow, about 0.034 eV from the conduction-band bottom by a hydrogen-like model.", "At a charge of +1, it has 4 Al at 2.54 Å, where Sb had 4 Al at 2.58 Å.", "At a charge of −1 it can rearrange, but the best such structure that was found misses being stable by 0.52 eV where it comes nearest: it has 3 Al at 2.47 Å, where Sb had 4 Al at 2.58 Å (of which 1 Al is now 3.58 Å away), and one Al atom has moved 1.0 Å away from the defect's site.", "In HSE06 some of the charge is in a band at a charge of 0, so that state is left out.", "The defect's own relaxation in HSE06 gained 0.00 eV at +1 and 0.01 eV at −1.", "These further numbers aren't settled. A state at a charge of 0 isn't counted, since some of the charge is in a band. If it is counted, then by HSE06's own states, at +1, 0 and −1, (+1/0) lies 0.18 eV inside the conduction band. The energy of so spread an electron depends on the cell. At its one k-point, the perfect crystal's lowest empty level lies 0.49 eV above the conduction-band bottom, and the electron gains up to 0.09 eV by exchange with itself.", "A shallow level's depth isn't the hybrid's own, since the model takes the mass and permittivity that the study in r²SCAN used."], "on DD-RSH-CAM": ["Our DFT code then relaxed the perfect cell and three of the defect's structures in DD-RSH-CAM, on the same lattice. The perfect cell's atoms moved by up to 0.01 Å, which gained 0.00 eV, and the defect's structures were given the same moves beforehand. The valence-band top and the gap of 1.78 eV are DD-RSH-CAM's by our DFT code for the crystal's own cell, whose atoms were relaxed likewise, but on a k-mesh and with its symmetry kept. That hardly changed the gap. DD-RSH-CAM's share of exact exchange falls from 100% at short range to 12% at long range, which is the inverse of the crystal's electronic permittivity, and is half way between at 0.4 Å.", "At each structure's end our DFT code searched for a lower electronic state, with the net spin free. The atoms were held in that search, so it can miss a state that is lower only once they have moved. For the states that count it found none more than 0.03 eV lower.", "With r²SCAN, VASP also relaxed the states that are stable or nearly so in a larger supercell, of 128 atoms whose images lie 16.2 Å apart, and corrected them likewise. That changed their energies by +0.04 eV at +1. In that cell they and the perfect crystal were last relaxed with four k-points in place of one, which by itself changed their energies by up to 0.01 eV. DD-RSH-CAM wasn't run in that cell, and its energies at those charges are given the same changes. Any other charge takes the change of the nearest one that was repeated.", "As the Fermi level rises through the gap, the defect's charge goes from +1 to 0. (+1/0) is shallow: no deeper state of its electron was found, and a hydrogen-like model with a calculated band mass of 0.28 free-electron masses binds it by roughly 0.034 eV. No negative state was found to be stable in the gap (though the crossing (+1/−1) lies only 0.18 eV inside the conduction band).", "Counting from the valence-band top, the study from r²SCAN's energies, in HSE06's gap of 1.7 eV, has (+1/0) shallow, about 0.034 eV from the conduction-band bottom by a hydrogen-like model.", "At a charge of +1, it has 4 Al at 2.53 Å, where Sb had 4 Al at 2.58 Å.", "At a charge of −1 it can rearrange, but the best such structure that was found misses being stable by 0.39 eV where it comes nearest: it has 3 Al at 2.46 Å, where Sb had 4 Al at 2.58 Å (of which 1 Al is now 3.56 Å away), and one Al atom has moved 1.0 Å away from the defect's site.", "In DD-RSH-CAM some of the charge is in a band at a charge of 0, so that state is left out.", "The defect's own relaxation in DD-RSH-CAM gained 0.00 eV at +1 and 0.01 eV at −1.", "These further numbers aren't settled. A state at a charge of 0 isn't counted, since some of the charge is in a band. If it is counted, then by DD-RSH-CAM's own states, at +1, 0 and −1, (+1/0) lies 0.08 eV inside the conduction band. The energy of so spread an electron depends on the cell. At its one k-point, the perfect crystal's lowest empty level lies 0.48 eV above the conduction-band bottom, and the electron gains up to 0.19 eV by exchange with itself.", "A shallow level's depth isn't the hybrid's own, since the model takes the mass and permittivity that the study in r²SCAN used."]}, "run_times": ["HSE06 single point, with a search for lower states, in our DFT code (64 atoms): 121 s on 8 vCPUs (AMD EPYC).", "HSE06 relaxation, with a search for lower states, in our DFT code, 4 runs (64 atoms): 130 to 717 s each on 8 vCPUs (AMD EPYC, Intel Xeon).", "HSE06 band edges of the host in our DFT code (16 atoms): 17 s on 16 vCPUs (AMD EPYC).", "HSE06 relaxation of the host's own cell in our DFT code (16 atoms): 30 s on 8 vCPUs (AMD EPYC).", "HSE06 band edges of the host in our DFT code (16 atoms): 30 s on 8 vCPUs (AMD EPYC).", "DD-RSH-CAM single point, with a search for lower states, in our DFT code (64 atoms): 166 s on 8 vCPUs (AMD EPYC).", "DD-RSH-CAM relaxation, with a search for lower states, in our DFT code, 4 runs (64 atoms): 114 to 507 s each on 8 vCPUs (AMD EPYC, Intel Xeon).", "DD-RSH-CAM band edges of the host in our DFT code (16 atoms): 21 s on 16 vCPUs (AMD EPYC).", "DD-RSH-CAM relaxation of the host's own cell in our DFT code (16 atoms): 45 s on 8 vCPUs (AMD EPYC).", "HSE06 single point of a reference in our DFT code, 2 runs (2 to 3 atoms): 17 to 18 s each on 8 vCPUs (AMD EPYC).", "r²SCAN single point, with a search for lower states, in our DFT code, 2 runs (64 atoms): 37 to 150 s each on 8 vCPUs (AMD EPYC, Intel Xeon).", "r²SCAN single point of a reference in our DFT code, 2 runs (2 to 3 atoms): 3 to 7 s each on 8 vCPUs (AMD EPYC)."]}